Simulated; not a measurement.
{"material": "amorphous Si₇₉Ca₂₁ oxynitride with 32% N", "nominal_atomic_percent": {"Ca": 8.26, "N": 19.42, "O": 41.26, "Si": 31.06}, "how_its_cells_were_made": "The learned potential PET-MAD-S 1.6 cooled 6 melts of about 103 atoms (starting temperature 3600 to 4400 K) at 80 to 96 K/ps, with its pressure corrected to DFT's, to 45% of their starting temperature, and then to 300 K in a few ps. VASP, in r²SCAN+rVV10 without spin, then relaxed each glass's atoms and volume at 0 K. Springs kept the hot anions from pairing. So fast a quench leaves more disorder than a real glass has, and the composition may really crystallise or unmix.", "cell": "Number 4 of 6. One cell's values scatter about the glass's.", "atoms_in_the_cell": {"Ca": 9, "N": 20, "O": 43, "Si": 32}, "structure": {"method": "A learned potential's quench, last relaxed in r²SCAN+rVV10 by our DFT code.", "cubic_cell_side_angstrom": 10.899, "positions_angstrom": {"Ca": [[7.41, 6.64, 6.65], [10.81, 0.88, 0.03], [3.9, 1.85, 5.5], [3.06, 10.72, 2.93], [0.67, 2.5, 6.0], [6.17, 4.32, 4.03], [1.06, 8.71, 0.28], [9.79, 5.65, 4.49], [5.75, 1.75, 10.02]], "N": [[1.13, 7.74, 2.69], [4.71, 4.94, 10.23], [2.2, 4.12, 9.0], [9.89, 6.91, 6.61], [3.43, 6.37, 1.51], [9.3, 4.87, 0.13], [3.13, 6.65, 5.68], [4.23, 1.29, 0.84], [3.58, 8.36, 7.86], [2.74, 3.61, 0.87], [9.93, 3.27, 4.26], [7.34, 10.52, 6.05], [8.25, 0.06, 8.77], [1.87, 10.57, 7.4], [9.32, 6.79, 2.24], [7.73, 1.98, 4.24], [10.1, 9.42, 1.81], [9.95, 9.76, 6.97], [6.35, 7.34, 1.54], [3.65, 10.37, 9.76]], "O": [[9.01, 2.8, 9.36], [10.72, 7.07, 10.62], [4.05, 5.68, 7.81], [0.27, 3.2, 10.56], [4.68, 3.08, 8.33], [4.61, 10.73, 7.12], [2.76, 3.7, 5.67], [9.14, 2.22, 6.64], [6.93, 3.71, 10.71], [9.91, 0.96, 2.66], [6.61, 4.71, 8.17], [0.67, 5.38, 1.56], [4.42, 7.79, 3.49], [8.52, 0.23, 0.59], [3.22, 9.47, 5.0], [2.09, 5.26, 3.65], [8.53, 2.75, 1.7], [0.99, 8.73, 5.63], [0.76, 5.12, 5.99], [7.99, 4.48, 5.67], [8.0, 8.69, 10.57], [1.67, 0.56, 4.9], [1.48, 6.66, 7.92], [5.43, 8.13, 10.07], [6.2, 10.5, 10.58], [7.48, 8.53, 7.74], [7.24, 6.5, 4.11], [5.41, 8.46, 5.73], [3.56, 2.04, 3.31], [0.28, 10.02, 9.58], [5.5, 0.11, 4.6], [4.29, 9.08, 1.23], [9.76, 8.3, 4.39], [7.21, 6.27, 10.04], [1.88, 10.81, 1.01], [2.05, 1.61, 10.03], [10.38, 4.83, 8.37], [4.87, 3.94, 1.98], [7.05, 2.12, 8.0], [7.74, 10.45, 3.15], [10.54, 1.2, 8.19], [7.42, 4.98, 2.11], [5.65, 3.24, 5.92]], "Si": [[3.97, 7.99, 5.04], [9.13, 2.29, 3.15], [7.61, 6.59, 2.55], [7.83, 10.27, 10.27], [0.15, 5.95, 7.35], [3.94, 4.85, 0.87], [6.08, 3.29, 7.44], [2.95, 0.59, 0.0], [8.8, 1.67, 8.19], [3.03, 6.92, 7.43], [3.81, 2.59, 1.84], [7.18, 0.36, 4.48], [1.88, 3.24, 10.33], [3.36, 9.94, 8.08], [8.26, 9.85, 7.39], [8.61, 3.04, 5.35], [10.02, 4.03, 9.73], [5.67, 10.05, 6.04], [2.29, 5.17, 5.25], [3.77, 4.45, 8.81], [6.8, 7.63, 10.78], [10.25, 6.11, 0.86], [10.33, 8.4, 5.95], [4.86, 9.53, 10.61], [6.33, 4.95, 9.78], [4.64, 7.59, 1.92], [8.08, 4.08, 0.94], [10.39, 8.16, 2.83], [9.02, 10.57, 2.12], [1.81, 6.25, 2.37], [1.85, 10.09, 5.73], [0.21, 10.54, 8.08]]}}, "density": {"method": "The volume that VASP's r²SCAN+rVV10 gave after the learned potential's quench.", "known_error": "It was 4% from the measured density (root mean square) in 45 oxide glasses and dense films.", "g_per_cm3": 2.86}, "thermal_conductivity": {"method": "Calculated by the harmonic theory of Allen and Feldman, in r²SCAN+rVV10 without spin, by our plane-wave PAW DFT code. That relaxed the cell's atoms again at its volume, to 0.003 eV/Å, and found its force constants by perturbation theory, at 500 eV and Γ. They were interpolated to 4×4×4 wavevectors, with the long-ranged forces of the Born charges. A mode's diffusivity sums its couplings to the others by the heat flux, and we gave that sum's delta function a Gaussian's standard deviation of 1.4 meV, which is four spacings of the lower half of the modes. The modes have Bose–Einstein statistics, and the structure is frozen at every temperature. Anharmonicity, the long free paths of sound waves, any electrons' heat and a film's interfaces are left out.", "known_error": "It usually reads low, and it failed its check on films. For about 55 bulk oxide glasses at room temperature, it gave a median 0.8 of the measured value, and 0.65 to 1.1 for eight in ten. About a quarter of those were measured as diffusivities, which we multiplied by our own heat capacities. For 19 oxide and nitride films the median was 0.8 too, but that range was 0.5 to 1.6, and it predicted the changes between one laboratory's films no better than assuming none. In–Zn and In–Ga–Zn oxides read 0.45 to 0.75, and no oxide of Hf or Zr could be checked. Other temperatures are nearly unchecked, and the cold values can be much lower still, as Si₃N₄'s was at 100 K.", "at_300_k_w_per_m_k": 0.967, "along_x_y_and_z_at_300_k_w_per_m_k": [0.916, 0.974, 1.01], "by_temperature_w_per_m_k": {"100 K": 0.446, "150 K": 0.647, "200 K": 0.788, "250 K": 0.891, "300 K": 0.967, "400 K": 1.07, "500 K": 1.13, "600 K": 1.17}}, "dielectric_response": {"method": "Perturbation theory in r²SCAN+rVV10 by our DFT code, on a shifted 2×2×2 mesh, with the ions' part from the harmonic modes at Γ. One soft mode can dominate that part in a cell.", "known_error": "These weren't themselves checked against measurements. In 356 oxide cells both constants were a median 2% above those of a method in VASP, whose static constant erred by about 25% against measured oxides. That one was 1.6 to 1.8 times too high for five of nine films with much La or Zr, and only 0.4 to 0.6 of the four highest measured constants, those of Nb₂O₅, SrTa₂O₆, LaLuO₃ and a bismuth borate.", "electronic_dielectric_constant": 3.02, "static_dielectric_constant": 8.34, "mean_born_charges_e": {"Ca": 2.46, "N": -2.16, "O": -1.86, "Si": 3.16}}, "run_times": ["r²SCAN+rVV10 relaxation, perturbation theory with a field and Allen–Feldman sums in our DFT code (104 atoms): 367 s on 16 vCPUs (AMD EPYC)."]}